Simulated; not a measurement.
{"reaction": "AsMe2(OMe) → AsMe2 + OMe", "what": "Loss of OMe from methoxydimethylarsine as a radical, in the gas", "ligands": {"Me": "methyl", "OMe": "methoxo"}, "about": "Each species is calculated as one uncharged molecule in vacuum, in its lowest form found, whatever its form in a real solid, liquid or vapour. Molecules are chosen to fill series, and some have never been made.", "series": ["Loss of OMe from MMe2(OMe) as a radical, in the gas", "Loss of X from AsMe2X as a radical, in the gas", "Loss of OMe from As(OMe)Z2 as a radical, in the gas"], "method": {"program": "The DFT code, in Gaussian basis sets, with all electrons and scalar relativity (X2C).", "structures": "Shapes, conformers and spins were searched with the learned potential OrbMol-v2. The lowest few of each spin were then relaxed in PBE0-D3(BJ), which also gave the harmonic vibrations. That used x2c-TZVPPall on C and H, and the energies' basis on other atoms.", "energies": "Single points on those structures, each with a search for lower electronic states, in x2c-TZVPPall (quadruple zeta from K on) with added diffuse functions, and with no counterpoise correction. Open shells are unrestricted, and so is a singlet where that lowers it. Each species has the spin that is lowest in ωB97M-V, which is the main method. ωB97M(2) is a double hybrid.", "CCSD(T)": "On restricted Hartree–Fock orbitals, in x2c-TZVPPall, plus MP2's change on going to x2c-QZVPPall with added diffuse functions. Hf to Hg instead have cc-pwCVTZ-PP and cc-pwCVQZ-PP, with core potentials. The valence is correlated, with any shells just under it, and the rest is frozen. It isn't extrapolated to a complete basis.", "thermal_terms": "An ideal gas at 1 bar, of rigid rotors with PBE0-D3(BJ)'s unscaled harmonic vibrations. The entropy of modes under about 100 cm⁻¹ is damped by Grimme's formula. Only one conformer counts, so entropies and free energies of floppy molecules are rough. All the methods share these terms, and the spin–orbit shift.", "charges_and_bond_orders": "Intrinsic charges and spin populations come from the DFT code's own form of intrinsic atomic orbitals, and bond orders are Wiberg–Mayer indices in similar orbitals.", "spin_orbit_coupling": "Only degenerate radicals' first-order lowering is counted, from their PBE0 orbitals, or for a free atom from the DFT code's built-in PBE atom."}, "check_against_measurements": "This reaction counts as unchecked, as the check had too few cases like it. On 36 measured main-group bond enthalpies (nearly all to H, halogens or alkyls, and none of them to Ga or In), ωB97M-V is off by a mean of 10 kJ/mol (3.1%), and passes the marks that were set beforehand.", "check_of_the_search": "Of 139 random reactions that were searched again, with 2.5 times the effort and other random starts, 0 of 263 species and 2 of 32 saddles came out over 4 kJ/mol lower. The largest fall in a barrier was 41 kJ/mol (13%). The reaction enthalpies moved by a mean of 0.1 kJ/mol (0.04%). That leaves out 1 whose repeat hadn't ended.", "products_less_reactants": {"enthalpy_at_298_K_kJ_per_mol": {"ωB97M-V": 293.2, "PBE0-D3(BJ)": 280.7, "r²SCAN-D4": 276.3, "ωB97M(2)": 306.2, "CCSD(T)": 302.2}, "agreement": "The 5 values agree on its sign. They span 30 kJ/mol, or 10% of ωB97M-V's.", "its_parts_kJ_per_mol": {"ωB97M-V electronic energy": 308.5, "spin–orbit shift": -0.8, "PBE0-D3(BJ) zero-point energy": -17.1, "heating to 298 K": 2.6}, "PBE0-D3(BJ)_entropy_at_298_K_J_per_mol_K": 162, "ωB97M-V_Gibbs_energy_at_1_bar_kJ_per_mol": {"298 K": 245, "500 K": 211, "700 K": 178}, "D3(BJ)_dispersion's_part_of_PBE0's_value_kJ_per_mol": 8.3}, "the_broken_bond_in_PBE0-D3(BJ)": {"ligand": "OMe", "distances_Å": {"As–O": 1.807}, "bond_order": 0.79, "relaxed_force_constant_N_per_m": 327, "ligand's_intrinsic_charge_e": -0.43, "ligand's_Bader_charge_e": -0.61, "electronic_energy_to_part_the_unrelaxed_fragments_kJ_per_mol": 302, "their_relaxation_afterwards_kJ_per_mol": {"the rest": -1, "the ligand": -5}}, "ceilings_on_the_rate": {"method": "A rough ceiling, as no path was searched: the equilibrium constant, times the rate at which the two products would rejoin if every collision of hard spheres 5 Å across did so, and at most kT/h. A barrier to rejoining, a change of spin or the need to line up makes the real rate lower, perhaps by powers of ten. It's the forward rate alone, in the high-pressure limit, so a small molecule at a reactor's pressure can be far slower, and a surface far faster. The rates aren't checked against measurements, and an error of 10 kJ/mol changes one 8-fold at 300 °C. The methods share their entropies, whose error can be tenfold too, and isn't in the spread.", "200 °C": {"log10_of_the_rate_per_s": {"ωB97M-V": -13.9, "PBE0-D3(BJ)": -12.5, "r²SCAN-D4": -12.1, "ωB97M(2)": -15.4, "CCSD(T)": -14.9}, "spread_across_methods_in_powers_of_ten": 3.3, "in_ωB97M-V": {"set_by": "the products' parting", "ΔH_kJ_per_mol": 292, "log10_of_the_prefactor_of_exp(−ΔH/RT)_per_s": 18.3}}, "300 °C": {"log10_of_the_rate_per_s": {"ωB97M-V": -8.3, "PBE0-D3(BJ)": -7.1, "r²SCAN-D4": -6.7, "ωB97M(2)": -9.5, "CCSD(T)": -9.1}, "spread_across_methods_in_powers_of_ten": 2.7, "in_ωB97M-V": {"set_by": "the products' parting", "ΔH_kJ_per_mol": 291, "log10_of_the_prefactor_of_exp(−ΔH/RT)_per_s": 18.3}}, "400 °C": {"log10_of_the_rate_per_s": {"ωB97M-V": -4.3, "PBE0-D3(BJ)": -3.4, "r²SCAN-D4": -3.0, "ωB97M(2)": -5.3, "CCSD(T)": -5.0}, "spread_across_methods_in_powers_of_ten": 2.3, "in_ωB97M-V": {"set_by": "the products' parting", "ΔH_kJ_per_mol": 290, "log10_of_the_prefactor_of_exp(−ΔH/RT)_per_s": 18.2}}}, "species": [{"species": "AsMe2(OMe)", "name": "methoxydimethylarsine", "formula": "C3H9AsO", "spin": "singlet", "starts_relaxed": {"by the learned potential": 24, "by DFT, until clearly higher": 2}, "in_PBE0-D3(BJ)": {"bonds_to_the_centre": [{"ligand": "Me", "count": 1, "distances_Å": {"As–C": 1.96}, "bond_order": 0.96, "relaxed_force_constant_N_per_m": 241, "ligand's_intrinsic_charge_e": -0.19}, {"ligand": "Me", "count": 1, "distances_Å": {"As–C": 1.947}, "bond_order": 0.98, "relaxed_force_constant_N_per_m": 258, "ligand's_intrinsic_charge_e": -0.17}, {"ligand": "OMe", "count": 1, "distances_Å": {"As–O": 1.807}, "bond_order": 0.79, "relaxed_force_constant_N_per_m": 327, "ligand's_intrinsic_charge_e": -0.43}], "angles_degrees": {"C–As–C": [97], "C–As–O": [94, 98]}, "centre's_charge_e": {"intrinsic": 0.8, "Bader": 1.2}, "dipole_moment_D": 0.92, "highest_filled_level_eV": -6.66, "orbital_gap_eV": 6.51, "zero_point_energy_kJ_per_mol": 303.2, "entropy_at_298_K_J_per_mol_K": 380, "strongest_harmonic_infrared_bands_[cm⁻¹,km/mol]": [[605, 77], [1114, 182], [2993, 80], [3048, 54], [3107, 28]], "atoms_Å": "As 0.000 0.000 0.000; C 1.712 -0.940 -0.162; H 1.539 -1.958 -0.509; H 2.189 -0.985 0.819; H 2.359 -0.415 -0.864; C 0.746 1.777 0.276; H 1.439 2.010 -0.532; H 1.270 1.799 1.232; H -0.060 2.510 0.294; C -1.065 -0.715 -2.405; O -0.299 0.273 -1.761; H -2.005 -0.920 -1.879; H -1.303 -0.349 -3.406; H -0.517 -1.660 -2.510"}}, {"species": "AsMe2", "name": "dimethylarsenic", "formula": "C2H6As", "spin": "doublet", "⟨S²⟩_in_ωB97M-V": 0.753, "starts_relaxed": {"by the learned potential": 16, "by DFT, until clearly higher": 1}, "in_PBE0-D3(BJ)": {"bonds_to_the_centre": [{"ligand": "Me", "count": 2, "distances_Å": {"As–C": 1.963}, "bond_order": 1.01, "relaxed_force_constant_N_per_m": 243, "ligand's_intrinsic_charge_e": -0.17}], "angles_degrees": {"C–As–C": [96]}, "centre's_charge_e": {"intrinsic": 0.34, "Bader": 0.58}, "centre's_intrinsic_spin_population": 0.99, "dipole_moment_D": 1.13, "highest_filled_level_eV": -5.79, "orbital_gap_eV": 3.56, "zero_point_energy_kJ_per_mol": 190.6, "entropy_at_298_K_J_per_mol_K": 309, "strongest_harmonic_infrared_bands_[cm⁻¹,km/mol]": [[589, 31], [912, 22], [1459, 19], [3046, 22], [3156, 14]], "atoms_Å": "As 0.000 0.000 0.000; C 1.621 -0.310 -1.063; H 2.457 0.257 -0.650; H 1.878 -1.371 -1.050; H 1.450 0.003 -2.092; C 0.733 -0.680 1.690; H -0.020 -0.608 2.472; H 1.035 -1.723 1.577; H 1.607 -0.094 1.979"}}, {"species": "OMe", "name": "methoxyl radical", "formula": "CH3O", "smiles": "C[O]", "spin": "doublet", "⟨S²⟩_in_ωB97M-V": 0.754}], "run_times": ["search over shapes, conformers and spins, with the learned potential OrbMol-v2, 3 runs (5 to 14 atoms): 16 to 64 s each on 4 vCPUs (AMD EPYC, Intel Xeon).", "PBE0-D3(BJ) relaxations and vibrations, in the DFT code, 3 runs (5 to 14 atoms): 26 to 170 s each on 4 vCPUs (AMD EPYC).", "single points in four functionals, with PBE0's charges and bond orders, in the DFT code, 3 runs (5 to 14 atoms): 17 to 111 s each on 4 vCPUs (AMD EPYC).", "CCSD(T) in a triple-zeta basis, and MP2 in a quadruple-zeta one, in the DFT code (14 atoms): 75 s on 16 vCPUs (AMD EPYC).", "CCSD(T) in a triple-zeta basis, and MP2 in a quadruple-zeta one, in the DFT code (9 atoms): 69 s on 8 vCPUs (AMD EPYC).", "CCSD(T) in a triple-zeta basis, and MP2 in a quadruple-zeta one, in the DFT code (5 atoms): 16 s on 4 vCPUs (AMD EPYC).", "PBE0-D3(BJ) single points of the two unrelaxed fragments, in the DFT code (9 atoms): 10 s on 4 vCPUs (AMD EPYC)."]}